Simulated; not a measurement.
{"formula": "Tl3PrTm2Se6", "space_group": "C2/m", "property": "effective masses", "method": {"name": "r²SCAN+rVV10 without spin–orbit coupling or phonons, as the bare bands' conductivity masses, averaged over each edge's carriers at 300 K", "program": "Our DFT code and BoltzTraP2 26.3.1", "known_error": "We have no test with 4f electrons in the core, and in our tests against HSE06 with spin–orbit coupling, r²SCAN's mean masses were 8% off for the electrons of 12 semiconductors and 13% off for the holes of nine, which were mostly too light."}, "notes": ["A carrier's mass is the harmonic mean over directions.", "The distance to the next band is the least at one k-point, among the states within 0.1 eV of the edge.", "Spin–orbit coupling on its heavy atoms can change the masses markedly.", "Real 4f levels, which are left out, can lie within the gap, and then take the place of a band edge.", "Coordinates of k are in the reciprocal axes of the conventional cell.", "The remaining notes are on the crystal's structure and ground state.", "Pr and Tm are calculated as trivalent, with their 4f electrons held in the core, so those moments and levels are left out. Their PAW files are pslibrary's, regenerated with an added f projector that was set by agreement with VASP.", "Tm's empty 4f level may really lie below the conduction band, and narrow the gap.", "The gap in r²SCAN+rVV10 is typically 20 to 30% too narrow, by our tests.", "The ground state's values with spin–orbit coupling are our DFT code's without it, plus the changes that VASP finds in r²SCAN, since our DFT code can't add it with our PAW files that hold 4f electrons in the core."], "structure": {"cell": {"a": 7.201, "b": 12.461, "c": 8.05, "beta": 107.33}, "sites": [["Tl", "2a", 0, 0, 0], ["Tl", "4g", 0, 0.3372, 0], ["Pr", "2d", 0, 0.5, 0.5], ["Tm", "4h", 0, 0.167, 0.5], ["Se", "4i", 0.22, 0, 0.7041], ["Se", "8j", 0.2432, 0.3261, 0.7079]], "relaxed_in": "r²SCAN+rVV10", "starting_structure": "a calculated one from the Alexandria database"}, "values": {"electron_mass_mₑ": 0.79, "electron_masses_by_direction_mₑ": {"at 2° from a": 0.5, "along b": 0.72, "at 2° from the normal to the ab plane": 2.5}, "electron_density_of_states_mass_mₑ": 3.6, "effective_density_of_conduction_states_at_300_K_per_cm3": 1.7e+20, "conduction_bottom_at": "near k = (0.55, 0.36, −0.45)", "distance_to_the_next_conduction_band_eV": 0.03, "hole_mass_mₑ": 0.28, "hole_masses_by_direction_mₑ": {"normal to the ab plane": 0.17, "along a": 0.44, "along b": 0.44}, "hole_density_of_states_mass_mₑ": 0.31, "effective_density_of_valence_states_at_300_K_per_cm3": 4.2e+18, "valence_top_at": "zone-boundary point k = (0, 0, 0.5)", "distance_to_the_next_valence_band_eV": 1.01}, "ground_state": {"method": "r²SCAN+rVV10", "program": "our DFT code", "energy_above_hull_meV_per_atom": 6, "magnetic_order_without_4f_moments": "none"}, "run_times": {"this_property": ["Our DFT code, r²SCAN+rVV10 single point with band energies, 6 runs (12 atoms, 30 k-points): from 12 s (bands at 55 k-points) to 72 s (bands at 320 k-points) on 16 vCPUs (Intel Xeon), summing to 4.0 min.", "Our DFT code, r²SCAN+rVV10 single point with band energies (12 atoms, 30 k-points, bands at 1 k-point): 17 s on 4 vCPUs (Intel Xeon).", "BoltzTraP2, band interpolation and Boltzmann transport (12 atoms, 5 bands, 691 irreducible k-points): 34 s on 4 vCPUs (AMD EPYC).", "Together these used 68 vCPU-minutes."]}}